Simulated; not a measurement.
{"formula": "Mg2GaPN4", "space_group": "Pmn2_1", "property": "Raman spectrum", "method": {"name": "harmonic modes at Γ, from force constants, Born charges and Raman tensors by perturbation theory in r²SCAN, with Placzek's formula for a powder's areas at 532 nm and 300 K, off resonance", "program": "The DFT code, with our own scripts for the modes, their symmetries and their areas", "known_error": "In our tests on 40 insulators, half of 110 measured Raman lines were met within 1.4%, and nine in ten within 7%; the line of largest area was the one that is measured strongest in 8 of 10 crystals (whose spectra we took from memory), and no efficiency was set against a measured one."}, "notes": ["Strongest means of largest area. Widths aren't calculated, and a narrow line may stand taller.", "Only a few kinds of bond are examined in naming a mode's motion, so it may also stretch others.", "Stability away from Γ wasn't calculated.", "The remaining notes are on the crystal's structure and ground state.", "The gap in r²SCAN is typically 20 to 30% too narrow, by our tests."], "structure": {"cell": {"a": 6.144, "b": 5.633, "c": 5.075}, "sites": [["Mg", "4b", 0.2479, 0.171, 0], ["Ga", "2a", 0, 0.3542, 0.4933], ["P", "2a", 0, 0.6644, 0.9904], ["N", "2a", 0, 0.3924, 0.1112], ["N", "2a", 0, 0.6553, 0.667], ["N", "4b", 0.2226, 0.8126, 0.089]], "relaxed_in": "r²SCAN", "starting_structure": "a calculated one from the Alexandria database"}, "values": {"lines_allowed_by_symmetry": 45, "strongest_line_cm-1": 601, "strongest_line_percent_of_area": 23, "strongest_line_efficiency_1e-9_per_cm_per_sr": 61, "total_efficiency_1e-9_per_cm_per_sr": 260, "lines": [{"frequency_cm-1": 156, "symmetry": "A2", "area_percent_of_strongest": 41, "kinetic_energy_and_motion": "Ga 73%"}, {"frequency_cm-1": 177, "symmetry": "A1", "area_percent_of_strongest": 7, "kinetic_energy_and_motion": "Ga 74%"}, {"frequency_cm-1": 192, "symmetry": "A2", "area_percent_of_strongest": 3, "kinetic_energy_and_motion": "Mg 69%, N 28%"}, {"frequency_cm-1": 200, "symmetry": "B2", "area_percent_of_strongest": "<1", "kinetic_energy_and_motion": "Ga 85%"}, {"frequency_cm-1": 227, "symmetry": "B1", "area_percent_of_strongest": 4, "kinetic_energy_and_motion": "Ga 46%, Mg 38%, N 15%"}, {"frequency_cm-1": 253, "symmetry": "A2", "area_percent_of_strongest": 2, "kinetic_energy_and_motion": "Mg 87%"}, {"frequency_cm-1": 256, "symmetry": "A1", "area_percent_of_strongest": 9, "kinetic_energy_and_motion": "Mg 33%, N 26%, P 22%"}, {"frequency_cm-1": 282, "symmetry": "B2", "area_percent_of_strongest": "<1", "kinetic_energy_and_motion": "Ga 32%, Mg 24%, N 22%"}, {"frequency_cm-1": 282, "symmetry": "A1", "area_percent_of_strongest": 2, "kinetic_energy_and_motion": "Ga 48%, Mg 32%"}, {"frequency_cm-1": 294, "symmetry": "B1", "area_percent_of_strongest": "<1", "kinetic_energy_and_motion": "Mg 86%"}, {"frequency_cm-1": 297, "symmetry": "B2", "area_percent_of_strongest": "<1", "kinetic_energy_and_motion": "Mg 45%, Ga 26%"}, {"frequency_cm-1": 324, "symmetry": "A2", "area_percent_of_strongest": 10, "kinetic_energy_and_motion": "Mg 63%, N 22%"}, {"frequency_cm-1": 325, "symmetry": "B1", "area_percent_of_strongest": "<1", "kinetic_energy_and_motion": "Mg 93%"}, {"frequency_cm-1": 373, "symmetry": "A1", "area_percent_of_strongest": 12, "kinetic_energy_and_motion": "Mg 63%, P 18%"}, {"frequency_cm-1": 386, "symmetry": "A2", "area_percent_of_strongest": 32, "kinetic_energy_and_motion": "Mg 30%, P 28%, N 28%"}, {"frequency_cm-1": 393, "symmetry": "B2", "area_percent_of_strongest": "<1", "kinetic_energy_and_motion": "Mg 76%, N 16%"}, {"frequency_cm-1": 394, "symmetry": "B1", "area_percent_of_strongest": 12, "kinetic_energy_and_motion": "N 38%, P 27%, Mg 19%; stretches Ga–N"}, {"frequency_cm-1": 422, "symmetry": "A1", "area_percent_of_strongest": 11, "kinetic_energy_and_motion": "Mg 55%, N 27%"}, {"frequency_cm-1": 430, "symmetry": "B2", "area_percent_of_strongest": 6, "kinetic_energy_and_motion": "Mg 37%, N 34%, P 23%"}, {"frequency_cm-1": 458, "symmetry": "A1", "area_percent_of_strongest": 45, "kinetic_energy_and_motion": "Mg 52%, P 25%, N 21%; stretches Mg–N"}, {"frequency_cm-1": 463, "symmetry": "A2", "area_percent_of_strongest": 16, "kinetic_energy_and_motion": "N 85%; turns PN₄ groups"}, {"frequency_cm-1": 472, "symmetry": "B2", "area_percent_of_strongest": 1, "kinetic_energy_and_motion": "Mg 62%, N 18%, P 18%; stretches Mg–N"}, {"frequency_cm-1": 482, "symmetry": "B1", "area_percent_of_strongest": "<1", "kinetic_energy_and_motion": "N 98%; turns PN₄ groups"}, {"frequency_cm-1": 504, "symmetry": "A2", "area_percent_of_strongest": "<1", "kinetic_energy_and_motion": "N 79%, Mg 20%; turns PN₄ groups"}, {"frequency_cm-1": 517, "symmetry": "B2", "area_percent_of_strongest": "<1", "kinetic_energy_and_motion": "N 77%, Mg 16%; turns PN₄ groups"}, {"frequency_cm-1": 522, "symmetry": "B1", "area_percent_of_strongest": "<1", "kinetic_energy_and_motion": "N 79%, Mg 18%; turns PN₄ groups"}, {"frequency_cm-1": 527, "symmetry": "A1", "area_percent_of_strongest": 10, "kinetic_energy_and_motion": "N 73%, Mg 21%; turns PN₄ groups"}, {"frequency_cm-1": 573, "symmetry": "A2", "area_percent_of_strongest": 7, "kinetic_energy_and_motion": "N 84%, Mg 15%; bends PN₄ groups"}, {"frequency_cm-1": 601, "symmetry": "A1", "area_percent_of_strongest": 100, "kinetic_energy_and_motion": "N 93%; bends PN₄ groups"}, {"frequency_cm-1": 617, "symmetry": "B2", "area_percent_of_strongest": 2, "kinetic_energy_and_motion": "N 88%; bends PN₄ groups"}, {"frequency_cm-1": 623, "symmetry": "B1", "area_percent_of_strongest": 3, "kinetic_energy_and_motion": "N 71%, P 19%; bends PN₄ groups"}, {"frequency_cm-1": 636, "symmetry": "A1", "area_percent_of_strongest": 11, "kinetic_energy_and_motion": "N 69%, P 27%; bends PN₄ groups"}, {"frequency_cm-1": 641, "symmetry": "B1", "area_percent_of_strongest": 5, "kinetic_energy_and_motion": "N 84%; bends PN₄ groups"}, {"frequency_cm-1": 657, "symmetry": "B2", "area_percent_of_strongest": 1, "kinetic_energy_and_motion": "N 75%, P 21%; bends PN₄ groups"}, {"frequency_cm-1": 695, "symmetry": "B2", "area_percent_of_strongest": 7, "kinetic_energy_and_motion": "N 88%; bends PN₄ groups"}, {"frequency_cm-1": 703, "symmetry": "A2", "area_percent_of_strongest": "<1", "kinetic_energy_and_motion": "N 86%; bends PN₄ groups"}, {"frequency_cm-1": 705, "symmetry": "A1", "area_percent_of_strongest": 25, "kinetic_energy_and_motion": "N 85%; bends PN₄ groups"}, {"frequency_cm-1": 783, "symmetry": "B1", "area_percent_of_strongest": "<1", "kinetic_energy_and_motion": "N 70%, P 29%; stretches P–N antisymmetrically"}, {"frequency_cm-1": 818, "symmetry": "A2", "area_percent_of_strongest": 9, "kinetic_energy_and_motion": "N 64%, P 36%; stretches P–N antisymmetrically"}, {"frequency_cm-1": 839, "symmetry": "A1", "area_percent_of_strongest": 19, "kinetic_energy_and_motion": "N 76%, P 24%; stretches P–N"}, {"frequency_cm-1": 869, "symmetry": "B2", "area_percent_of_strongest": 2, "kinetic_energy_and_motion": "N 83%; stretches P–N"}, {"frequency_cm-1": 886, "symmetry": "A1", "area_percent_of_strongest": 7, "kinetic_energy_and_motion": "N 86%; stretches P–N"}, {"frequency_cm-1": 913, "symmetry": "B2", "area_percent_of_strongest": 1, "kinetic_energy_and_motion": "N 70%, P 30%; stretches P–N antisymmetrically"}, {"frequency_cm-1": 914, "symmetry": "A1", "area_percent_of_strongest": 4, "kinetic_energy_and_motion": "N 80%, P 19%; stretches P–N antisymmetrically"}, {"frequency_cm-1": 934, "symmetry": "B2", "area_percent_of_strongest": 1, "kinetic_energy_and_motion": "N 80%, P 19%; stretches P–N"}], "optical_modes_by_where_symmetry_allows_them": {"Raman": "10A2", "Raman and infrared": "13A1 + 9B1 + 13B2"}, "mean_electronic_permittivity": 4.36}, "ground_state": {"method": "r²SCAN", "program": "dft", "energy_above_hull_meV_per_atom": 34, "magnetic_order": "none"}, "notes_on_the_results": {"notes": ["In the vibration at 601 cm⁻¹, with the largest move of an atom taken as 0.1 Å, the first-order changes of length include −0.01 to +0.02 Å for P–N (1.64 to 1.68 Å long, and changing most at 1.68), −0.10 to +0.07 Å for Ga–N (1.91 to 2.01 Å long, and changing most at 2.01) and −0.03 to +0.04 Å for Mg–N (2.02 to 2.10 Å long, and changing most at 2.07).", "Polar modes are given at their transverse frequencies, with only the Raman area that is scattered within about 15 cm⁻¹ of those. Their longitudinal and oblique waves scatter at other frequencies, up to 1021 cm⁻¹, and are left out of the lines, the total and the shares."]}, "run_times": {"this_property": ["r²SCAN DFPT Γ-point phonons, permittivity and Born charges with their ground state (16 atoms, 54 k-points, further k-points of its own for the field's response): 47 s on 16 vCPUs (AMD EPYC).", "r²SCAN DFPT Raman tensors and χ⁽²⁾ with their ground state (16 atoms, 3×3×3 k-mesh, 180-point k-mesh for the density and further k-points of its own for the field's response): 3.0 min on 16 vCPUs (AMD EPYC).", "Together these used 61 vCPU-minutes."]}}